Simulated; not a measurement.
{"formula": "Cs2CoPd2S4", "space_group": "Fmmm", "property": "effective masses", "method": {"name": "r²SCAN+rVV10 without spin–orbit coupling or phonons, as the bare bands' conductivity masses, averaged over each edge's carriers at 300 K", "program": "The DFT code and BoltzTraP2 26.3.1", "known_error": "We have no test on magnets or on bands as narrow as its holes', whose masses depend strongly on the functional, and whose real carriers often hop as small polarons."}, "notes": ["A carrier's mass is the harmonic mean over directions.", "The distance to the next band is the least at one k-point, among the states within 0.1 eV of the edge.", "The masses are averaged over magnetic domains.", "The moments are held in their order, which a real crystal may have lost at 300 K. Another order, even of nearly the same energy, can halve or double a heavy mass.", "Values are capped at 50 mₑ. A heavier mass is only rough, and the interpolation's noise can make it far too light.", "The magnetic cell is 4 times as large as the crystal's primitive cell. That folds the bands, so the next band can be the same one, brought from another wavevector.", "The remaining notes are on the crystal's structure and ground state.", "r²SCAN's large moments can open a gap in a chalcogenide or pnictide of Fe, Co or Ni that is really a metal, as FeSe is, though a real gap may also be over twice as wide.", "r²SCAN+rVV10 can choose the wrong magnetic order, or give one to a crystal that really has none."], "caution": "Some of these results are doubtful; see the notes after them.", "structure": {"cell": {"a": 6.29, "b": 10.192, "c": 14.27}, "sites": [["Cs", "8i", 0, 0, 0.3366], ["Co", "4a", 0, 0, 0], ["Pd", "8e", 0.25, 0.25, 0], ["S", "16m", 0, 0.1607, 0.1052]], "relaxed_in": "r²SCAN+rVV10", "starting_structure": "a calculated one, made by putting other elements into a structure from the Materials Project or the Crystallography Open Database and relaxing it with the learned potential PET-OMat"}, "values": {"electron_mass_mₑ": 1.3, "electron_masses_by_direction_mₑ": {"along a": 0.57, "along b": 2.6, "along c": 9.7}, "electron_density_of_states_mass_mₑ": 2.6, "effective_density_of_conduction_states_at_300_K_per_cm3": 1.1e+20, "distance_to_the_next_conduction_band_of_its_spin_eV": 0.04, "hole_mass_mₑ": "over 50", "hole_masses_by_direction_mₑ": {"along b": 44, "along a": "over 50", "along c": "over 50"}, "hole_density_of_states_mass_mₑ": 13, "effective_density_of_valence_states_at_300_K_per_cm3": 1.2e+21, "distance_to_the_next_valence_band_of_its_spin_eV": 0.09}, "ground_state": {"method": "r²SCAN+rVV10", "program": "dft", "energy_above_hull_meV_per_atom": 19, "magnetic_order": "antiferromagnetic"}, "notes_on_the_results": {"notes": ["Holes: 43.8 mₑ along b, 70 along a and 620 along c, with a harmonic mean of 77. Their density-of-states mass, with all bands and valleys, is 13.2 mₑ. At the edge's own wavevector, the next band of its spin lies 0.13 eV lower. Among the states within 0.1 eV of the edge, that vertical distance falls to about 0.09 eV.", "The gap of these bands, 0.86 eV, is well under HSE06's, 2.07, but HSE06 can overstate the gaps of such compounds, so either may be the nearer.", "The remaining notes are on the crystal's structure and ground state.", "In its magnetic order, a distortion strains the crystal by up to 1.1% and shifts atoms by up to 0.02 Å, which is averaged out in the structure that is given."]}, "run_times": {"this_property": ["r²SCAN+rVV10 single point with band energies, 9 runs (36 atoms, 64 k-points, spin-polarised): from 2.4 min (bands at 147 k-points) to 8.8 min (bands at 160 k-points) on 16 vCPUs, summing to 46 min.", "BoltzTraP2, band interpolation and Boltzmann transport (36 atoms, 24 bands, 556 irreducible k-points): 9 s on 4 vCPUs (AMD EPYC).", "Together these used 12 vCPU-hours."]}}